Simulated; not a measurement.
{"property": "how strain changes a hop's barrier", "host": "wurtzite ZnO", "formula": "ZnO", "defect": "an interstitial Mn", "symbol": "Mn_i", "method": "Plane-wave PAW DFT, in a supercell of 140 sites with one k-point away from Γ, Gaussian smearing of 0.01 eV and no symmetry, at 0 K and without vibrations, dispersion or spin–orbit coupling. The starts are the lowest form and the highest saddle of the lowest path for long-range travel that a search with elastic bands had found in r²SCAN, without strain and with an older build. r²SCAN relaxed the atoms to 0.005 eV/Å without strain, and to 0.01 at each strain of the series. The saddle, to twice those forces, came from a minimum-mode search that tested its curvature and order once but not its ends, and was mostly followed by relaxations across that mode and our own Newton steps along it. HSE06 and PBEsol each moved the atoms again, without strain. Each method has its own lattice and elastic constants, and its cutoff's middle is 570 eV in r²SCAN, 510 eV in HSE06 and 510 eV in PBEsol. Each relaxed cell was searched for lower electronic states, with an open shell's net spin held. A strained one starts from the unstrained structure and magnetic order, so another form may come lower under strain. Dipoles come from the stress less the perfect supercell's, averaged over the defect's own symmetry. Charged formation energies have Kumagai and Oba's correction, with r²SCAN's static permittivity and its slope in the strain. Their dipoles take the band edge's own slope, in place of the program's estimated offset. A barrier is a plain difference of energies.", "known_error": "This kind missed its check against measurements. The main methods missed five measured migration volumes, all small, by 93% of their mean size on average. Only one was in a host with a gap, germanium, where r²SCAN has the right sign but over twice the size. No saddle's anisotropy was checked. A migration volume can depend on the supercell's size, mostly in oxides and Ge. In r²SCAN a larger supercell changed 13 of 77 migration volumes by over 10% and 0.5 Å³, with a median of 19% among those. Ten of them were among the 32 in oxides, and two among the five in Ge.", "definitions": "Strain and stress are positive in tension. The conventional cell's a lies along x and its b in the plane of x and y, and tensors are listed as xx, yy, zz, yz, xz and xy. The elastic dipole is minus the formation energy's slope in the strain, with the atoms' chemical potentials fixed. The relaxation volume is that energy's slope in the pressure, where 1 Å³ is 6.24 meV/GPa. It's the crystal's change of volume at a fixed number of sites. An atom's listed neighbours are only its nearest, and may leave out bonds that are over about a tenth longer. A charged defect's values depend on where its electrons go, and have the Fermi level tied to the valence band's top unless they name the conduction band. Where a strain splits either edge, dipoles and slopes take its mean. The barrier is the saddle's energy over the lowest form's, which needn't lie beside it, and leaves out the defect's formation. The migration dipole is the saddle's less the mean over the lowest form's orientations, and a positive migration volume means that pressure raises the barrier. Under biaxial strain the crystal is a film on the named plane with a free face, and under uniaxial stress a bar along the named direction with free sides, both by linear elasticity. Slopes are for the printed orientation under each equivalent plane or direction. The series takes at each sign the one that lowers the energy most, as if the defect could turn, and does so for the form and the saddle separately, so it gives the easiest copy of this hop, which needn't be enough for long-range travel. The barrier's slopes hold only while a strain splits the lowest form's orientations by less than kT.", "notes": ["Another form lay within 0.15 eV of the lowest, and could fall below it under strain.", "Another path's top lay within 0.15 eV of this saddle, and could come lower under strain.", "This charge needn't be the stable one at a given Fermi level.", "All the methods share a supercell and k-point that needn't have the host's symmetry. Where an unpaired electron has nearly equal orbitals to choose from, that can pick one or turn the dipole."], "host_crystal": {"space_group": "P6_3mc", "a_b_c_Å": {"r²SCAN": [3.236, 3.236, 5.211], "HSE06": [3.249, 3.249, 5.221], "PBEsol": [3.23, 3.23, 5.213]}, "volume_per_atom_Å3": {"r²SCAN": 11.81, "HSE06": 11.94, "PBEsol": 11.77}, "bulk_modulus_GPa": {"r²SCAN": 150, "HSE06": 145, "PBEsol": 145}, "elastic_constants_in_r²SCAN_GPa": {"C11": 210, "C12": 130, "C13": 113, "C33": 222, "C44": 38, "C66": 40}, "band_gap_eV": {"r²SCAN": 1.26, "HSE06": 2.52, "PBEsol": 0.72}, "gap_under_pressure_meV_per_GPa": {"r²SCAN": 10.3, "HSE06": 16.1, "PBEsol": 9.9}}, "lowest_form": {"charge": 2, "net_spin_μB": 5, "structure_in_r²SCAN": {"point_group_within_0.04_Å": "m", "in_words": "One Mn lies between the sites, with 1 O at 1.96 Å, 4 O at 2.19 to 2.23 Å and 5 Zn at 2.52 to 2.68 Å. One Zn lies between the sites, with 3 O at 1.85 to 1.99 Å, 1 O at 2.14 Å, 1 Mn at 2.52 Å and 1 Zn at 2.65 Å. A site of Zn, which in the perfect crystal has 4 neighbours at a mean 1.97 Å, is empty, with 2 O at 1.93 to 1.94 Å and 2 O at 2.21 to 2.22 Å from its middle. The host's other largest moves are Zn by 0.31 Å. The largest moments, in μB, are 4.35 on Mn and 0.12 on O.", "nearest_atoms_Å": ["Zn 0.57 0.32 -0.93", "Mn -0.93 -0.54 0.91", "O 2.16 1.26 -0.76", "O 0.28 -1.62 -0.60", "O -1.26 1.06 -0.60", "O 0.32 0.19 2.23", "O 0.41 0.24 -3.06", "O -2.75 0.20 1.90", "O -1.21 -2.48 1.89", "Zn -3.10 0.26 -0.14", "Zn -1.33 -2.82 -0.15", "Zn 2.19 1.28 -2.79", "Zn 0.50 -1.74 2.81", "Zn -1.25 1.30 2.83"]}, "Bader_charges_and_volumes_in_r²SCAN": "Mn +1.40 e and 9.3 Å³; Zn +1.23 e and 10.5 Å³; the perfect host's O -1.29 e and 13.1 Å³; the perfect host's Zn +1.29 e and 10.5 Å³", "elastic_dipole_eV": {"r²SCAN": [18.4, 17.7, 15.5, 0.5, 0.8, 0.6], "HSE06": [17.5, 16.8, 14.4, 0.5, 0.8, 0.6], "PBEsol": [17.7, 16.8, 14.7, 0.5, 0.8, 0.7]}, "relaxation_volume_Å3": {"r²SCAN": 18.3, "HSE06": 17.8, "PBEsol": 18.1}, "relaxation_volume_with_the_Fermi_level_at_the_conduction_band_Å3": {"r²SCAN": 21.6, "HSE06": 23.0, "PBEsol": 21.2}}, "saddle": {"charge": 2, "net_spin_μB": 5, "structure_in_r²SCAN": {"point_group_within_0.04_Å": "1", "in_words": "One Mn lies between the sites, with 2 O at 1.93 to 1.95 Å, 1 O at 2.13 Å and 4 Zn at 2.65 to 2.76 Å. One Zn lies between the sites, with 2 O at 1.83 to 1.88 Å, 2 Zn at 2.52 to 2.56 Å and 1 Mn at 2.65 Å. A site of Zn, which in the perfect crystal has 4 neighbours at a mean 1.97 Å, is empty, with 4 O at 2.07 to 2.32 Å from its middle. The host's other largest moves are Zn by 0.41 Å, O by 0.36 Å and Zn by 0.33 Å. The largest moments, in μB, are 4.39 on Mn, 0.11 on O and 0.10 on O.", "nearest_atoms_Å": ["Zn 0.32 1.03 -0.95", "Mn -0.57 -0.81 0.73", "O 2.11 0.90 -0.59", "O -1.47 0.72 -0.45", "O 0.20 -0.24 2.40", "O 0.18 -2.19 -0.42", "Zn 2.16 0.79 -2.66", "Zn -1.57 0.74 -2.64", "Zn -1.46 -3.24 0.14", "Zn -3.20 -0.24 0.18", "Zn 0.30 -2.18 2.97"]}, "Bader_charges_and_volumes_in_r²SCAN": "Mn +1.38 e and 11.2 Å³; Zn +1.18 e and 10.3 Å³", "elastic_dipole_eV": {"r²SCAN": [21.8, 17.0, 17.0, -0.7, 0.4, 0.3], "HSE06": [21.2, 16.2, 15.8, -0.8, 0.5, 0.3], "PBEsol": [21.0, 16.6, 16.4, -0.6, -0.1, 0.6]}, "relaxation_volume_Å3": {"r²SCAN": 19.8, "HSE06": 19.5, "PBEsol": 19.8}, "relaxation_volume_with_the_Fermi_level_at_the_conduction_band_Å3": {"r²SCAN": 23.1, "HSE06": 24.7, "PBEsol": 23.0}}, "hop": {"largest_moves_between_its_ends": "Zn by (-0.5, 1.6, -0.8) Å and Mn by (1.3, 0.6, -0.7) Å", "barrier_eV": {"r²SCAN": 0.57, "HSE06": 0.65, "PBEsol": 0.49}, "migration_dipole_eV": {"r²SCAN": [3.8, -1.0, 1.6, -0.7, 0.4, 0.3], "HSE06": [4.1, -0.9, 1.4, -0.8, 0.5, 0.3], "PBEsol": [3.7, -0.7, 1.7, -0.6, -0.1, 0.6]}, "migration_volume_Å3": {"r²SCAN": 1.5, "HSE06": 1.7, "PBEsol": 1.7}, "slopes_of_the_barrier": {"meV_per_%_of_biaxial_strain": {"(0 0 1)": {"r²SCAN": -12, "HSE06": -18, "PBEsol": -13}}, "meV_per_%_of_strain_under_uniaxial_stress": {"[1 0 0]": {"r²SCAN": -38, "HSE06": -41, "PBEsol": -36}, "[1 1 0]": {"r²SCAN": 11, "HSE06": 9, "PBEsol": 6}, "[0 1 0]": {"r²SCAN": 18, "HSE06": 16, "PBEsol": 20}}}, "classical_rates_with_an_assumed_prefactor_of_1e13_per_s": {"at_400_°C": {"log10_of_hops_per_s": {"r²SCAN": 8.7, "HSE06": 8.1, "PBEsol": 9.3}, "factor_at_1_GPa_of_pressure": {"r²SCAN": 0.85, "HSE06": 0.83, "PBEsol": 0.83}, "range_of_the_methods_in_decades": 1.2}}}, "agreement_of_the_methods": "Each of the defect's volumes and slopes has 3 methods. Of the 9 that aren't close to zero, they agree on every sign, and their range is a median 11% of the largest size.", "series_in_r²SCAN": {"hydrostatic_pressure": {"volume_change_%": [-1.5, 0.0, 1.5], "pressure_GPa": [2.33, 0.0, -2.17], "lowest_form": {"mean_distance_from_Mn_to_its_3_nearest_O_Å": [2.102, 2.113, 2.123]}, "saddle": {"mean_distance_from_Mn_to_its_3_nearest_O_Å": [1.999, 2.003, 2.007]}, "barrier_eV": [0.593, 0.572, 0.55]}, "biaxial_strain_on_(0 0 1)": {"strain_%": [-2.0, -1.0, 0.0, 1.0, 2.0], "stress_GPa": [-4.6, -2.27, 0.0, 2.19, 4.27], "volume_change_per_unit_strain": 0.98, "lowest_form": {"mean_distance_from_Mn_to_its_3_nearest_O_Å": [2.103, 2.108, 2.113, 2.12, 2.126]}, "saddle": {"mean_distance_from_Mn_to_its_3_nearest_O_Å": [2.003, 2.003, 2.003, 2.004, 2.001]}, "barrier_eV": [0.587, 0.582, 0.572, 0.558, 0.539]}, "uniaxial_stress_along_[1 0 0]_unless_another_is_named": {"strain_%": [-1.0, 0.0, 1.0], "stress_GPa": [-1.21, 0.0, 1.18], "volume_change_per_unit_strain": 0.26, "lowest_form": {"direction": ["[0 1 0]", null, "[1 0 0]"], "mean_distance_from_Mn_to_its_3_nearest_O_Å": [2.111, 2.113, 2.114]}, "saddle": {"direction": ["[0 1 0]", null, "[1 0 0]"], "mean_distance_from_Mn_to_its_3_nearest_O_Å": [2.001, 2.003, 2.003]}, "barrier_eV": [0.564, 0.572, 0.54]}}, "run_times": ["r²SCAN relaxation and search for lower states of the perfect supercell, in the DFT code (140 atoms): 112 s on 8 vCPUs (AMD EPYC).", "r²SCAN relaxation and search for lower states, in the DFT code (141 atoms): 700 s on 8 vCPUs (Intel Xeon).", "r²SCAN relaxations and searches for lower states under strain of the perfect supercell, in the DFT code, 4 runs (140 atoms): 156 to 310 s each on 8 vCPUs (AMD EPYC).", "r²SCAN relaxations and searches for lower states under strain, in the DFT code (141 atoms): 5,060 s on 8 vCPUs (Intel Xeon).", "r²SCAN saddle search and search for lower states, in the DFT code (141 atoms): 3,486 s on 8 vCPUs (Intel Xeon).", "r²SCAN saddle searches and searches for lower states under strain, in the DFT code (141 atoms): 5,391 s on 8 vCPUs (Intel Xeon).", "HSE06 relaxation and search for lower states of the perfect supercell, in the DFT code (140 atoms): 24 s on one H200.", "HSE06 relaxation and search for lower states, in the DFT code (141 atoms): 1,289 s on 16 vCPUs (AMD EPYC 9755).", "HSE06 saddle search and search for lower states, in the DFT code (141 atoms): 2,119 s on 16 vCPUs (Intel Xeon).", "PBEsol relaxation and search for lower states of the perfect supercell, in the DFT code (140 atoms): 54 s on 8 vCPUs (AMD EPYC).", "PBEsol relaxation and search for lower states, in the DFT code (141 atoms): 157 s on 8 vCPUs (AMD EPYC).", "PBEsol saddle search and search for lower states, in the DFT code (141 atoms): 293 s on 8 vCPUs (Intel Xeon)."]}